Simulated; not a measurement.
{"formula": "WMoB", "space_group": "Fmmm", "property": "relaxed structure and formation energy", "method": {"name": "r²SCAN", "program": "dft", "known_error": "On alloys and other crystals with few anions or none in our tests, it missed measured formation enthalpies by 0.05 eV per atom and volumes by 1.5% on average. Its competing phases and elements may have used any of our builds. Put on one zero, their energies agreed within 0.13 meV per atom in nine of ten, but about one magnetic run in fifty ended in another state."}, "notes": ["A learned potential took the relaxation's first steps, and DFT finished it. No distortion of lower symmetry was looked for, except any that an order of spins or orbitals brings, so the crystal may be unstable against one.", "The values with spin–orbit coupling rest on a further run, with no atom moved. All the others leave it out.", "The hull is built from a list of measured and predicted phases of these elements, in the same method. Most of those were relaxed by a learned potential and then loosely by DFT, which in a few left the potential's cell as it was.", "In our tests the cohesive energies of 22 transition metals missed by 0.4 eV per atom on average, and a compound carries its elements' errors in proportion.", "The states at the Fermi level are averaged over about 0.1 eV.", "The formation energy is relative to bcc W, bcc Mo and α-rhombohedral B.", "Our list of phases has no other structure of this formula, so none was compared.", "The relaxed crystal is itself among the listed phases, one from the Materials Project."], "structure": {"cell": {"a": 4.754, "b": 7.811, "c": 7.89}, "sites": [["W", "8i", 0, 0, 0.1693], ["Mo", "8h", 0, 0.3293, 0], ["B", "8f", 0.25, 0.25, 0.25]], "relaxed_in": "r²SCAN", "before_relaxation": {"source": "a calculated one from the Materials Project", "space_group": "Fmmm", "cell": {"a": 4.776, "b": 7.864, "c": 7.912}, "sites": [["W", "8i", 0, 0, 0.1687], ["Mo", "8h", 0, 0.3306, 0], ["B", "8f", 0.25, 0.25, 0.25]]}}, "values": {"formation_energy_eV_per_atom": -0.301, "energy_above_hull_meV_per_atom": 49, "cohesive_energy_eV_per_atom": 6.9, "band_gap_eV": 0.0, "states_at_fermi_level_per_eV_per_atom": 0.61, "unenhanced_sommerfeld_coefficient_mJ_per_K2_per_mol_of_atoms": 1.45, "density_g_per_cm3": 13.18, "volume_Å3_per_atom": 12.21, "magnetic_order": "none", "formation_energy_with_spin_orbit_eV_per_atom": -0.294, "band_gap_with_spin_orbit_eV": 0.0, "states_at_fermi_level_with_spin_orbit_per_eV_per_atom": 0.59, "dimensions_of_bonding": 3, "is_polar": false, "nearest_neighbours_Å": {"W–B": 2.37, "Mo–B": 2.38}, "neighbours": {"W": "4 B at 2.37 Å, 3 W (1 at 2.67 and 2 at 2.70 Å) and 8 Mo (2 at 2.90, 2 at 2.93 and 4 at 3.04 Å)", "Mo": "4 B at 2.38 Å, 3 Mo (1 at 2.67 and 2 at 2.68 Å) and 8 W (2 at 2.90, 2 at 2.93 and 4 at 3.04 Å)", "B": "4 W at 2.37 Å, 2 B at 2.38 Å and 4 Mo at 2.38 Å"}, "lowest_mixture_of_other_formulas": [{"formula": "MoB", "space_group": "I4_1/amd", "share_of_atoms": 0.667, "formation_energy_eV_per_atom": -0.525, "structure_is_from": "the Materials Project"}, {"formula": "W", "share_of_atoms": 0.333}], "energy_above_that_mixture_meV_per_atom": 49}, "notes_on_the_results": {"notes": ["No lower state came from starting with parallel or opposed spins."]}, "run_times": {"relaxation_and_ground_state": ["The learned potential PET-MAD, first guess at the structure, which DFT may not use (6 atoms): 11 s on 4 vCPUs (Intel Xeon).", "r²SCAN single point, 11 runs: from 4 s (6 atoms, 5×5×5 k-mesh, spin-polarised) to 47 s (12 atoms, 256 k-points, spin-polarised, light settings) on 4 vCPUs, summing to 2.8 min.", "r²SCAN relaxation, 2 runs (6 atoms): 10 s (8×8×8 k-mesh, 6 steps) and 21 s (1,215 k-points, 7 steps) on 4 vCPUs (Intel Xeon).", "r²SCAN single point with band energies (6 atoms, 576 k-points, bands at 428 k-points): 13 s on 4 vCPUs (Intel Xeon 6975P-C).", "r²SCAN single point with density of states (6 atoms, 256 k-points, 2,048-point k-mesh for the density of states): 13 s on 4 vCPUs (Intel Xeon 6975P-C).", "r²SCAN+SOC single point with density of states (6 atoms, 256 k-points, 2,048-point k-mesh for the density of states): 36 s on 4 vCPUs (Intel Xeon 6975P-C).", "Together these used 18 vCPU-minutes."]}}